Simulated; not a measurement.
{"film": "amorphous InGaZnO₄ of low density (5.53 g/cm³)", "defect": "one added F", "series": "Added F atoms in amorphous InGaZnO₄ of low density (5.53 g/cm³), from site to site", "method": "Plane-wave PAW DFT in our DFT code, at the one k-point (¼, ¼, ¼) and at the film's own fixed lattice. r²SCAN found the structures, with the middle of a smooth cutoff at 330 eV in the searches and then at 540 eV. HSE06, DD-PBE0 and HISS are single points at those structures, at 510 eV. DD-PBE0 has 1/ε∞ = 0.292 of exact exchange, by the film's calculated ε∞, and HISS is a double range-separated hybrid. An even number of electrons was relaxed without spin, and then tested for a lower magnetic state in r²SCAN, but not in the hybrids. \"HSE06, relaxed\" is no single point, but has each structure converged again in HSE06. At each charge DFT relaxed starting structures about the site. Where a first round of those gave a form of the wanted sort, with an even number of electrons, a learned potential proposed more. The lowest form of that sort was taken, which needn't be the lowest in the cell. Where hops were searched, it then settled, step by step, into any lower minimum that it reaches with its charge kept, either over less than 0.2 eV or, if that minimum is no hop away, by a way no higher than its lowest hop. The film wasn't annealed about it. Only the ion F⁻ was searched, between the film's atoms or in the place of an O that it pushes out. The first starts lay within about 3.5 Å of the chosen O, and were followed wherever they relaxed to. A formation energy has the Fermi level at the same method's conduction edge, counts F from ½F₂ at rest, and has Kumagai and Oba's correction for a charge's images. The edges are from a 2×2×2 mesh through Γ. Electrons that spread over more than a quarter of the atoms are the band's, and give no value. Atoms' charges and spins, lengths and harmonic wavenumbers are r²SCAN's, the last with all but the defect's own atoms held. A free energy adds the ideal gases, those atoms' modes and an O₂'s spin states, less the chosen O's three modes for each O of the film that those atoms include or replace, and no other change in the film's vibrations or edges. To see whether the glass itself had relaxed, each of r²SCAN's forms was undone and relaxed, which can miss a gain. A form one hop away wasn't, and may include one. It's the end of a hop that was recorded, and others may end lower. In, Ga and Zn count as bonded to O, F or N within 2.65, 2.35 and 2.5 Å, and to Cl within 0.35 more. Two anions are bonded within 2.1 Å, or 2.3 with Cl. A metal's count of O leaves out an added O₂. Its bond to O is broken or made if it passes that length by 0.15 Å on both sides. Coordinates are in Å from the middle of the defect's anions, or from the O that has most of a lone hole, as are a form's distances to the chosen site and to other forms. The film's change leaves out any atom that is added or taken out, with its bonds.", "film's_making": "The film is modelled by 8 cubic, periodic and stoichiometric cells of 168 atoms, with no surface and no hydrogen of their own. A learned potential cooled each from a melt, at 10 K/ps from 1,900 to 700 K, in a swollen box that it then released, which left it less dense, with wider voids. r²SCAN relaxed the cells to zero pressure, though a cube keeps a shear stress of about 1 GPa, and aged them: it put a vacancy (neutral, and +2) or a proton at each O, or a hydride beside each metal atom, relaxed, undid that and relaxed again, and kept any form that was over 0.04 eV lower with no O–O or metal–metal bond. A wider search can still find lower ones. A sputtered or ALD film isn't made so, and its structure may differ.", "known_errors": "At 30 sites of ten such defects in three compositions, r²SCAN's search was repeated with up to twice the starts and other random shakes. Of their 55 forms, 51 kept their energy within 0.05 eV. The other four differed by 0.3 to 0.5 eV (20 to 35% of r²SCAN's mean gap), two each way, so a search can miss a lower form. In cells four times as large, relaxed again in r²SCAN at the lower cutoff and with no new search, 55 formation energies moved by 0.13 eV, and 39 levels by 0.12 (root mean squares; both about 9% of that gap). Those of charged added O, of two holes and of two trapped electrons moved by up to 0.5. At the same structures, 16 r²SCAN levels differed in VASP by 0.04 eV, and 47 formation energies by 0.08 (root mean squares; 3 and 6% of that gap).", "lab_check": "No energy or level of this defect in an amorphous film was compared with a measurement, so those and their trends with composition are unchecked. In crystals, the enthalpies of making ZnF₂ and GaF₃ from their metals' oxides and F₂, with O₂ given off, were compared with measured ones, at 298 K and with r²SCAN's harmonic modes. HSE06's were 2.5% off (0.05 eV for each F; a root mean square), within our bar of 0.2 eV, r²SCAN's and DD-PBE0's 3%, and HISS's 6%. HSE06's gap of amorphous InGaZnO₄ is 21% under measured ones, and DD-PBE0's and HISS's are 8 to 9% over.", "cell": {"atoms": "In24 Ga24 Zn24 O96", "side_Å": 13.14, "film's_density_g/cm³": 5.53}, "site": "cell 7, site 136, an O that was chosen at random, apart from its cell's others", "cell's_gap_eV": {"r²SCAN": 1.52, "HSE06": 2.67, "DD-PBE0": 3.78, "HISS": 3.57, "HSE06, relaxed": 2.71}, "calculated_static_permittivity_in_the_correction": 11.0, "charges": [{"charge": "−1", "starting_structures": "45", "it_is": "a fluoride ion", "its_anions": [{"atom": "F", "its_metals_(and_how_many_O_each_has)": "Zn at 1.98 Å (3 O), In at 2.09 Å (4 O)", "Bader_charge_e": -0.79}], "from_the_chosen_site_Å": 3.0, "film's_change": {"furthest_move": "O by 0.54 Å", "move_over_0.5_Å": "1 O and 1 Zn", "bonds_broken": "1 Ga–O and 1 Zn–O"}, "atoms_within_3.5_Å_xyz": "F 0.00 0.00 0.00; Zn 1.09 1.65 0.01; In -1.11 -1.07 -1.40; O 0.03 2.35 1.56; O -0.44 -2.79 -0.42; O 2.71 0.77 0.45; O -1.64 -0.31 2.37; O 0.03 -0.40 -2.95; Ga -0.38 1.02 2.79; O -2.15 2.11 -0.78; O 2.18 -1.86 1.26; Ga 1.27 -2.95 0.07; O -3.07 -0.63 -0.88; O 0.69 2.83 -1.49; Ga 3.37 -0.86 -0.05", "its_own_atoms'_wavenumbers_cm⁻¹": [461, 230, 149], "formation_energy_eV": {"r²SCAN": -3.63, "HSE06": -3.7, "DD-PBE0": -4.24, "HISS": -4.44, "HSE06, relaxed": -3.71}, "of_which_the_images'_correction_in_r²SCAN_eV": 0.12, "to_add_for_a_free_energy_eV": {"against": "1 bar of F₂", "100 °C": 0.32}}], "note_on_the_runs": "A run of rough relaxations has up to four, with the time of all and the steps of the longest.", "run_times": ["rough r²SCAN relaxations of a search, in our DFT code, 13 runs (168 to 169 atoms): 84 to 2,568 s each on 4 vCPUs (AMD EPYC, Intel Xeon).", "relaxations with a learned potential, and not DFT (169 atoms): 7 s on one shared H100.", "r²SCAN relaxation and single point, in our DFT code, 3 runs (168 to 169 atoms): 161 to 217 s each on 8 vCPUs (AMD EPYC).", "single points in HSE06, DD-PBE0, HISS, with the search for lower states, in our DFT code (169 atoms): 45 s on one H100.", "HSE06 relaxation and single point, in our DFT code (169 atoms): 32 s on one H100.", "r²SCAN force constants by finite differences, in our DFT code, 2 runs (168 to 169 atoms): 253 to 275 s each on 8 vCPUs (AMD EPYC, Intel Xeon).", "the molecule F₂ in each method, with its modes, in our DFT code (2 atoms): 455 s on 8 vCPUs (Intel Xeon).", "rough r²SCAN relaxations of a search, in our DFT code (168 atoms): 57 s on 8 vCPUs (AMD EPYC).", "single points in HSE06, DD-PBE0, HISS, with the search for lower states, in our DFT code (168 atoms): 45 s on one H200.", "HSE06 relaxation and single point, in our DFT code (168 atoms): 27 s on one H200.", "single points in r²SCAN, HSE06, DD-PBE0, HISS, with the search for lower states, in our DFT code (168 atoms): 142 s on one H200.", "single points in HSE06, with the search for lower states, in our DFT code (168 atoms): 36 s on one H200."]}